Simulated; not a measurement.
{"material": "amorphous Zr₄₈Ta₃₃Cu₁₉", "family": "amorphous metals", "design": {"base": "Zr", "second": "Ta", "second_percent": 33, "third": "Cu", "third_percent": 19, "fourth": null, "fourth_percent": 0}, "nominal_atomic_percent": {"Cu": 19.0, "Ta": 33.0, "Zr": 48.0}, "method": "One cell of this glass, which learned potentials quenched from the melt and DFT then relaxed. One cell's values scatter about the glass's. So fast a quench leaves more disorder than a real glass has, and the composition may really crystallise or unmix. VASP then calculated the cells in r²SCAN at one k-point, without spin. A cell counts as relaxed if no force is over 0.15 eV/Å. For the moduli, our DFT code relaxed the atoms of this cell further, to a tolerance of 0.01 eV/Å, in r²SCAN at one k-point, at VASP's volume and with spin treated as in VASP. Atoms moved by up to 0.30 Å, so the moduli are of a slightly different structure from the other values'. Our DFT code then relaxed the atoms again under each of six strains, at ±1%. A cell gives no moduli if an atom then moves by over 0.15 Å. One k-point is coarse for a metal, so a finer mesh could move the moduli either way. The moduli are Voigt's averages, an upper bound. Neighbours are counted within the mean of their solid-angle shells, and their means are over the atoms. The mean bond length averages each kind of bond's median. The formation energy is from the elements' crystals and molecules, whose runs had their own cutoff and k-meshes, with no correction.", "check_against_measurements": {"summary": "Against measurements on amorphous metals, this method's mean error, and its root-mean-square error in a change, were: density 3% high and 9% (31 cases); Young's modulus 9% low and 17% (58 cases, and 2 with no value). Over amorphous materials of all sorts, they were 1% high and 2% for 50 bond lengths, and 1% high and 13% for 53 coordination numbers. No formation energy or thermal conductivity was compared. Magnetisations were compared almost only for alloys rich in Fe, Co and Ni. The spins start parallel, so a dilute alloy can keep a moment here and really be no ferromagnet, as Co₄₅Y₅₅ did, with 0.12 T. Moduli for which DFT relaxed the atoms under strain, as here, weren't compared with measurements. In those that were, a learned potential proposed how the atoms shift, which relaxes them less fully, and so gives stiffer values. So this record's method is probably further below measured moduli, on average, than that comparison shows.", "properties": {"density": {"bar": "missed, with an error in a change of 9%, against a bar of 5.5% and 80% for predicting no change", "least_change_taken_as_resolved": "10%"}, "Young's modulus": {"bar": "unchecked", "least_change_taken_as_resolved": "22%"}}}, "atoms_in_the_cell": {"Cu": 19, "Ta": 33, "Zr": 48}, "density_g_per_cm3": 9.859, "youngs_modulus_gpa": 73.329, "mean_coordination": 12.36, "mean_bond_length_angstrom": 3.023, "formation_energy_ev_per_atom": 0.128, "bulk_modulus_gpa": 121.694, "shear_modulus_gpa": 26.197, "failures": [], "structure_from_the_learned_potential": {"cubic_cell_side_angstrom": 12.521, "positions_angstrom": {"Cu": [[12.125, 10.049, 2.846], [1.677, 7.871, 12.205], [3.312, 2.559, 3.483], [1.801, 2.689, 6.947], [6.711, 2.059, 8.219], [1.212, 5.197, 6.316], [7.013, 5.951, 4.791], [1.515, 9.703, 1.444], [4.147, 11.664, 4.946], [12.261, 8.136, 4.396], [0.61, 7.063, 2.027], [0.612, 4.348, 1.3], [10.395, 7.693, 2.901], [1.574, 0.549, 8.351], [0.18, 5.787, 8.681], [1.889, 6.603, 4.456], [3.253, 4.544, 5.334], [8.218, 2.201, 10.285], [9.589, 2.581, 12.473]], "Ta": [[7.924, 3.096, 2.308], [1.59, 0.658, 11.075], [8.598, 7.367, 1.011], [6.216, 8.564, 1.163], [8.568, 0.524, 2.718], [6.946, 1.719, 0.179], [3.077, 10.232, 7.2], [7.013, 11.206, 4.113], [10.716, 10.336, 10.662], [4.59, 6.901, 4.383], [4.31, 1.149, 11.933], [5.023, 3.439, 0.957], [8.7, 8.597, 9.007], [12.275, 2.563, 11.95], [10.1, 6.34, 8.362], [5.255, 9.329, 5.681], [11.914, 1.005, 6.75], [9.766, 6.907, 11.047], [5.604, 3.461, 10.546], [10.009, 9.865, 4.435], [1.871, 0.078, 5.812], [1.96, 11.994, 3.136], [12.51, 10.742, 5.648], [8.973, 5.375, 3.253], [1.086, 10.246, 11.336], [7.886, 9.826, 6.497], [2.925, 11.63, 0.594], [12.014, 8.166, 9.822], [4.988, 6.144, 9.245], [3.411, 11.323, 9.922], [3.678, 7.265, 6.906], [9.373, 2.112, 7.764], [7.731, 4.819, 9.164]], "Zr": [[2.659, 3.527, 11.478], [7.997, 9.663, 11.542], [9.18, 0.016, 12.059], [0.821, 2.686, 4.504], [3.262, 7.756, 1.813], [11.486, 4.119, 6.869], [4.398, 9.359, 11.798], [5.455, 4.256, 7.166], [0.633, 10.7, 8.597], [11.249, 0.617, 9.823], [5.619, 9.411, 8.75], [10.098, 2.595, 4.718], [5.629, 3.895, 4.039], [4.514, 10.144, 2.805], [1.914, 1.797, 1.383], [2.57, 8.178, 9.523], [2.901, 4.931, 2.472], [6.088, 5.928, 1.999], [6.758, 7.142, 10.984], [8.461, 4.445, 6.353], [7.818, 4.593, 12.218], [2.688, 4.851, 8.566], [6.401, 11.497, 0.841], [5.77, 12.022, 7.139], [9.403, 12.278, 5.842], [2.259, 9.23, 4.498], [4.135, 1.834, 5.835], [4.062, 6.019, 12.04], [12.189, 12.111, 0.635], [0.41, 5.714, 11.339], [11.634, 0.068, 3.719], [9.819, 7.259, 5.725], [6.845, 7.072, 7.129], [11.097, 2.62, 2.085], [8.618, 11.755, 8.85], [7.5, 8.327, 3.802], [10.366, 3.985, 10.193], [7.152, 1.615, 5.281], [10.648, 9.813, 7.491], [11.943, 5.442, 3.867], [6.244, 0.023, 10.28], [11.504, 8.582, 0.435], [10.66, 5.362, 0.881], [3.814, 1.758, 8.974], [0.571, 2.938, 9.267], [5.145, 0.844, 2.698], [9.239, 10.379, 1.769], [0.633, 7.827, 6.939]]}}, "structure_relaxed_by_dft": {"cubic_cell_side_angstrom": 12.486, "positions_angstrom": {"Cu": [[12.152, 10.072, 2.844], [1.752, 7.794, 12.232], [3.217, 2.447, 3.548], [1.815, 2.673, 6.952], [6.656, 2.059, 8.158], [1.189, 5.25, 6.312], [7.056, 5.834, 4.697], [1.621, 9.62, 1.525], [4.147, 11.68, 4.866], [12.289, 8.142, 4.307], [0.63, 6.926, 1.988], [0.59, 4.347, 1.344], [10.378, 7.7, 2.905], [1.542, 0.454, 8.328], [0.287, 5.811, 8.714], [1.894, 6.613, 4.436], [3.208, 4.474, 5.435], [8.177, 2.23, 10.225], [9.508, 2.624, 0.045]], "Ta": [[7.765, 3.101, 2.391], [1.467, 0.538, 11.07], [8.615, 7.41, 0.97], [6.308, 8.577, 1.169], [8.634, 0.522, 2.718], [6.945, 1.726, 0.167], [3.136, 10.401, 7.22], [6.933, 11.187, 3.971], [10.805, 10.393, 10.736], [4.587, 6.789, 4.501], [4.268, 1.169, 11.919], [5.018, 3.474, 0.896], [8.599, 8.444, 8.915], [12.155, 2.534, 11.951], [10.16, 6.343, 8.31], [5.201, 9.347, 5.651], [11.913, 1.014, 6.689], [9.691, 6.89, 10.977], [5.544, 3.469, 10.435], [9.935, 9.928, 4.325], [1.825, 0.178, 5.735], [2.019, 11.937, 3.117], [12.434, 10.655, 5.64], [9.072, 5.317, 3.232], [1.142, 10.116, 11.348], [7.852, 9.774, 6.436], [2.906, 11.619, 0.6], [12.01, 8.119, 9.878], [5.002, 6.176, 9.254], [3.426, 11.238, 9.959], [3.643, 7.178, 6.9], [9.299, 2.082, 7.701], [7.739, 4.861, 9.123]], "Zr": [[2.62, 3.424, 11.381], [7.988, 9.676, 11.389], [9.192, 0.099, 11.906], [0.797, 2.797, 4.521], [3.319, 7.643, 1.937], [11.466, 4.075, 6.949], [4.315, 9.231, 11.848], [5.461, 4.289, 7.187], [0.651, 10.562, 8.547], [11.195, 0.59, 9.659], [5.601, 9.404, 8.723], [10.125, 2.547, 4.728], [5.468, 3.865, 4.08], [4.511, 10.111, 2.717], [1.784, 1.796, 1.408], [2.592, 8.098, 9.434], [2.861, 4.87, 2.501], [6.14, 5.861, 2.023], [6.722, 7.09, 10.974], [8.485, 4.439, 6.286], [7.784, 4.547, 12.13], [2.744, 4.729, 8.549], [6.33, 11.481, 0.667], [5.817, 11.956, 7.086], [9.385, 12.237, 5.766], [2.271, 9.275, 4.574], [4.18, 1.78, 5.888], [4.033, 5.932, 12.033], [12.115, 12.031, 0.691], [0.477, 5.657, 11.374], [11.684, 0.147, 3.732], [9.855, 7.382, 5.721], [6.774, 7.062, 7.006], [10.954, 2.804, 2.165], [8.483, 11.784, 8.799], [7.521, 8.306, 3.811], [10.357, 4.0, 10.167], [7.141, 1.605, 5.171], [10.558, 9.918, 7.619], [11.878, 5.431, 3.949], [6.185, 0.095, 10.189], [11.509, 8.6, 0.471], [10.644, 5.434, 0.821], [3.767, 1.63, 8.966], [0.539, 2.907, 9.264], [5.128, 0.868, 2.643], [9.167, 10.383, 1.63], [0.503, 7.839, 6.916]]}}, "run_times": ["tight r²SCAN relaxation in our DFT code, 6 runs (100 atoms): 76 to 165 s each on 16 vCPUs (AMD EPYC, Intel Xeon).", "r²SCAN relaxations in our DFT code at a strain of each sign, 29 runs (100 atoms): 114 to 454 s each on 16 vCPUs (AMD EPYC, Intel Xeon)."]}